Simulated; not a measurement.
{"formula": "Fe5Ge", "space_group": "P-3m1", "property": "orbital make-up of the electronic states", "method": {"name": "r²SCAN, with Löwdin's projections of the states", "program": "our DFT code", "known_error": "In our tests on 61 crystals, our DFT code and VASP agreed within 0.05 eV on a centre and 1 point on a share nine times in ten, but another choice of orbitals often changes a share by 10 to 60% of itself, and typically moves a centre by 0.1 eV, or by 0.3 for an early metal's d and 0.7 for a metal's p."}, "notes": ["Our DFT code projects the states on free atoms' orbitals, made orthogonal by Löwdin's method, and our own script averages over energy, so counts and shares are approximate.", "A shell's centre is the mean energy of the middle 80% of its filled states, over all its element's atoms, and its marks are the means around their 10% and 90% points. Its count includes its share of the bonds, so a formally empty shell has one too.", "Energies are from the Fermi level, and states are counted down to −12 eV, or −17 for Ge 4s and Ge 4p. A shell may have gaps between its marks, so its centre is a mean and needn't be a level. Weight in a distant band can pull a mark far out, and the centre too.", "Densities of states are of both spins, and are converged to about 5%, except beside narrow peaks and in dips. Those at the Fermi level are averaged over about 0.1 eV, so beside a steep edge they take in its tail.", "The rest of the states lies in shells that aren't named, such as most elements' outer s, or in no orbital, as between the atoms. Most metals' empty p shells aren't projected on, so their neighbours' counts and shares take in part of that weight.", "The remaining notes are on the crystal's structure and ground state.", "r²SCAN puts the magnetic metals Cr, Fe and Co too low in energy beside many of their compounds, so one that has been made can seem unstable, most of all where that element is among its competing phases.", "r²SCAN can give a metal moments that are too large, or that the real one lacks, and can choose the wrong order."], "structure": {"cell": {"a": 4.07, "c": 5.004}, "sites": [["Fe", "1a", 0, 0, 0], ["Fe", "2d", "1/3", "2/3", 0.1737], ["Fe", "2d", "1/3", "2/3", 0.682], ["Ge", "1b", 0, 0, 0.5]], "relaxed_in": "r²SCAN", "starting_structure": "a calculated one from the Open Quantum Materials Database"}, "values": {"filled_shells": {"Fe 3d": {"electrons_per_atom": 6.8, "centre_eV": -2.65, "lower_mark_eV": -4.8, "upper_mark_eV": -1.0}, "Ge 4s": {"electrons_per_atom": 1.5, "centre_eV": -10.08, "lower_mark_eV": -11.5, "upper_mark_eV": -4.3}, "Ge 4p": {"electrons_per_atom": 3.4, "centre_eV": -4.67, "lower_mark_eV": -6.9, "upper_mark_eV": -1.5}}, "states_at_the_fermi_level_per_eV_per_atom": 0.59, "mean_states_per_eV_per_atom_in_ranges_from_the_fermi_level": {"−1.5 to 0 eV": 0.95, "−0.3 to 0 eV": 0.48, "0 to 0.3 eV": 0.64, "0 to 1.5 eV": 0.56}, "shares_at_the_fermi_level_percent": {"Fe 3d": 83, "Ge 4p": 6, "Ge 4s": 1, "the rest": 10}, "states_at_the_fermi_level_per_eV_per_atom_of_its_element": {"Fe 3d": 0.59, "Ge 4s": 0.036, "Ge 4p": 0.23}}, "ground_state": {"method": "r²SCAN", "program": "our DFT code", "energy_above_hull_meV_per_atom": 7, "magnetic_order": "ferromagnetic"}, "notes_on_the_results": {"notes": ["Within 1.5 eV of the Fermi level the density of states, per eV and atom and averaged over about 0.1 eV, is highest (1.99) at −1.45 eV. It stays above half of that from −2.78 to −0.78 eV. Within 1.5 eV of the Fermi level it is lowest (0.27) at −0.35 eV."]}, "run_times": {"this_property": ["Our DFT code, r²SCAN single point with density of states (6 atoms, 700 k-points, 4,693-point k-mesh for the density of states, spin-polarised): 32 s on 16 vCPUs (AMD EPYC)."]}}